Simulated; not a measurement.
{"material": "amorphous SiO₂/largely crystalline HfO₂ with an oxide layer of Bi, at 3.6×10¹⁴ cations/cm²", "family": "thinner and thicker dipole layers between amorphous silica and largely crystalline hafnia", "design": {"dopant": "Bi", "codopant": null, "share": 50, "cations": 4}, "added_cations_1e14_per_cm2": {"Bi": 3.63}, "method": "Learned potentials made this structure. NEP89 quenched the two films, and PET-MAD relaxed them, and then, with every mass set to 25 u, melted the middle of the stack at 5000 K, held it at 3200 K for 4.5 ps, cooled it to 1400 K in 9 ps and then to 100 K, and relaxed it. r²SCAN at 500 eV (PAW, Γ point, dipole correction) then relaxed it for up to 12 steps, towards 0.12 eV/Å. Atoms tagged 0 stayed where the potentials put them, and those tagged 2 moved as one body. The undoped stacks' and crystalline oxides' values were calculated beforehand in the DFT code, with the same PAW files. A threshold shift is the vacuum step of a blank, which is the same stack with a layer of HfO₂, less this stack's. The blank's layer has as many cations as this one. What HSE06 adds to the blank is taken from a blank with eight. No cell was tested for whether bonds still join the silica to the hafnia.", "check_against_measurements": "At this dose the method failed its check. With La, Al and Y, mean shifts from the blank were 0.165 V off, where predicting no shift gives 0.166, though the three came out in the measured order. From the stack with no layer, which wasn't the check's zero, they were 0.05 V off. The measured values were interpolated or scaled from other doses, and the other elements and quantities are unchecked at this one. No measured shift was compared for Bi.", "limits": "There is no silicon channel, gate metal or fixed charge, and the layer was put at the interface by hand. The potentials have no explicit long-range electrostatics. PET-MAD's energies favour large dipoles more than r²SCAN's do, so it probably exaggerates differences between layers. The slab's free faces can set its gap. The melt's height is fixed by an assumed volume for each oxide, which the added thickness mostly repeats.", "note": "This is one small glass. Its step scatters from glass to glass by 0.6 to 1.2 V, depending on the layer, so only the mean of many is a prediction. A state's shares are as the DFT code divides it among the atoms, and another division would give other shares.", "zero_of_the_shifts": "The blank only adds HfO₂ to HfO₂, which should shift nothing, yet its vacuum step lies 0.21 ± 0.05 V from that of the stack with no layer, for an unknown cause. So the zero of these shifts is unsure by about that much, and those from the blank were mostly more negative than the measured ones.", "threshold_shift_of_all_cells_V": {"mean": -0.483, "standard_error": 0.069, "cells": 128, "mean_from_the_stack_with_no_layer": -0.269}, "r2SCAN": {"vacuum_step_hafnia_less_silica_eV": 0.094, "slab_gap_eV": 2.757, "highest_filled_state_shares": {"O": 0.95, "Si": 0.0, "Hf": 0.05, "Bi": 0.0}, "lowest_empty_state_shares": {"O": 0.42, "Si": 0.0, "Hf": 0.07, "Bi": 0.51}, "threshold_shift_V": -0.786, "largest_force_left_eV_per_angstrom": 0.078, "dopants": {"Bi": {"effective_coordination_number": 3.38, "oxygen_bond_angstrom": 2.162, "share_of_its_oxygens_on_Si": 0.08, "share_of_its_oxygens_on_Hf": 0.92}}, "Si_O_Si_bridges": 44, "oxygens_on_one_Si": 8, "O_O_bonds": 0}, "structure_from_the_learned_potentials": {"cell_angstrom": [10.5, 10.5, 28.0], "elements": "O Si O O Si O O O O O O O Si Si O O Si Si O O Si O O O O O O Si Si O Si Si O Si Si Si O Si O O O Si Si O O O O O Si Si O O Si Si O O O O O O Si O O O O Si O O O O Si O O O O Hf O O Hf O O O O O O O Hf O O O O O O Hf O O O O Hf O O O Hf Hf O O Hf Hf O O O O O O O O Hf O Hf O Hf Hf O Hf O Hf O Hf O Hf Hf O Hf O O Hf O Hf Hf O O Hf O Hf O O Bi O Bi Bi O O Bi O", "tags": "1110101000100111000001001001111110110001010111110001001000010100101100101222221122111122212121221122121111222111111212221222212121112121222112111111111111", "positions_angstrom": [[1.942, 4.928, 10.07], [0.253, 7.817, 12.89], [8.489, 2.526, 11.985], [10.174, 3.996, 5.214], [4.476, 1.864, 11.2], [6.128, 1.006, 5.692], [5.633, 1.458, 10.162], [4.032, 7.667, 8.315], [0.287, 7.834, 7.53], [8.171, 8.088, 7.879], [5.922, 8.798, 12.354], [9.475, 1.37, 5.605], [5.433, 10.312, 6.586], [3.306, 4.15, 9.573], [9.851, 8.896, 9.85], [10.412, 0.954, 10.684], [9.619, 8.668, 8.28], [2.504, 10.096, 6.848], [2.319, 4.42, 5.592], [2.261, 8.677, 6.046], [0.765, 8.012, 5.985], [7.537, 6.669, 10.131], [1.303, 0.606, 6.475], [10.314, 9.224, 5.374], [9.182, 7.63, 12.648], [5.412, 8.695, 6.268], [7.575, 3.194, 5.516], [1.292, 6.34, 10.549], [4.365, 9.281, 12.181], [4.494, 4.93, 10.365], [8.878, 5.562, 10.383], [8.816, 1.343, 10.953], [9.575, 4.101, 9.869], [4.936, 7.294, 7.011], [4.751, 4.779, 12.002], [9.178, 3.855, 12.652], [6.409, 2.52, 7.818], [6.594, 1.3, 8.879], [6.242, 6.45, 7.458], [3.313, 2.61, 10.217], [8.523, 5.543, 8.438], [10.048, 9.89, 11.108], [10.264, 0.127, 6.259], [8.063, 1.378, 9.518], [10.226, 6.427, 10.138], [3.526, 8.399, 13.286], [4.895, 3.115, 12.195], [3.512, 5.291, 12.924], [9.132, 2.937, 5.922], [0.816, 5.0, 5.846], [6.099, 10.469, 8.069], [1.956, 7.572, 9.784], [6.217, 2.586, 6.193], [9.75, 4.507, 8.312], [1.256, 6.679, 12.154], [9.269, 3.171, 7.526], [0.504, 5.069, 7.444], [4.152, 6.164, 6.134], [0.719, 6.55, 5.282], [3.942, 8.98, 10.62], [3.755, 4.588, 6.365], [0.24, 3.951, 12.324], [2.544, 9.824, 8.44], [3.454, 4.271, 7.929], [0.578, 9.268, 12.178], [7.463, 6.754, 8.451], [0.621, 2.267, 14.606], [8.496, 5.173, 11.9], [3.888, 0.28, 6.445], [4.923, 3.544, 5.866], [3.127, 8.558, 9.318], [9.679, 10.195, 7.722], [1.237, 1.997, 17.108], [2.734, 2.538, 20.766], [0.009, 2.53, 20.961], [4.138, 7.779, 21.256], [2.767, 0.781, 22.717], [8.018, 0.782, 22.718], [10.131, 6.0, 18.13], [6.61, 8.355, 18.465], [0.002, 6.026, 20.965], [8.012, 4.28, 22.732], [1.752, 4.733, 14.77], [9.436, 4.348, 19.124], [1.368, 4.711, 17.789], [5.14, 6.095, 17.855], [9.385, 4.276, 21.256], [2.762, 4.278, 22.727], [0.328, 0.775, 22.776], [2.588, 9.707, 17.066], [2.726, 6.024, 20.769], [0.896, 7.695, 14.362], [7.976, 6.024, 20.771], [6.943, 6.377, 18.942], [7.985, 2.54, 20.771], [0.009, 9.524, 20.957], [6.721, 4.26, 18.98], [3.657, 7.936, 18.969], [1.476, 2.529, 22.349], [8.015, 7.777, 22.722], [6.576, 2.125, 17.548], [5.574, 7.784, 22.786], [7.972, 5.364, 15.484], [8.448, 9.533, 18.404], [7.985, 10.311, 16.622], [8.835, 0.87, 19.135], [4.138, 4.28, 21.256], [6.727, 2.532, 22.353], [5.255, 9.529, 20.964], [4.166, 0.509, 12.114], [9.985, 5.444, 16.191], [8.764, 4.002, 14.188], [9.07, 7.599, 19.146], [3.79, 4.237, 19.101], [8.555, 10.359, 11.661], [0.324, 7.778, 22.781], [0.508, 3.632, 16.102], [5.578, 0.78, 22.779], [9.39, 7.775, 21.253], [5.571, 4.28, 22.785], [8.162, 2.767, 18.682], [4.144, 0.782, 21.252], [2.763, 7.777, 22.724], [6.722, 6.03, 22.356], [5.26, 2.533, 20.963], [5.32, 3.844, 17.488], [5.252, 6.032, 20.97], [1.776, 9.335, 18.864], [2.733, 9.528, 20.768], [2.888, 5.977, 18.338], [2.64, 6.674, 14.276], [9.051, 2.825, 16.756], [1.475, 9.525, 22.348], [1.398, 0.688, 19.242], [7.985, 9.528, 20.769], [2.725, 2.146, 18.649], [0.321, 4.276, 22.782], [9.395, 0.777, 21.251], [6.725, 9.529, 22.35], [4.068, 0.87, 19.189], [7.276, 6.9, 14.515], [1.471, 6.024, 22.353], [3.176, 6.737, 16.24], [7.162, 7.26, 12.606], [6.393, 4.255, 15.852], [1.224, 7.191, 18.602], [7.54, 1.65, 15.725], [10.413, 9.466, 17.755], [1.922, 3.23, 13.268], [4.755, 8.294, 17.175], [8.047, 6.116, 17.39], [3.81, 2.757, 16.992], [0.875, 0.124, 16.154], [5.995, 5.688, 12.363]]}, "structure_after_r2SCAN": {"cell_angstrom": [10.5, 10.5, 28.0], "elements": "O Si O O Si O O O O O O O Si Si O O Si Si O O Si O O O O O O Si Si O Si Si O Si Si Si O Si O O O Si Si O O O O O Si Si O O Si Si O O O O O O Si O O O O Si O O O O Si O O O O Hf O O Hf O O O O O O O Hf O O O O O O Hf O O O O Hf O O O Hf Hf O O Hf Hf O O O O O O O O Hf O Hf O Hf Hf O Hf O Hf O Hf O Hf Hf O Hf O O Hf O Hf Hf O O Hf O Hf O O Bi O Bi Bi O O Bi O", "tags": "1110101000100111000001001001111110110001010111110001001000010100101100101222221122111122212121221122121111222111111212221222212121112121222112111111111111", "positions_angstrom": [[1.95, 4.964, 10.06], [0.236, 7.903, 12.838], [8.532, 2.574, 11.967], [10.174, 3.996, 5.214], [4.486, 1.933, 11.186], [6.128, 1.006, 5.692], [5.628, 1.478, 10.15], [4.032, 7.667, 8.315], [0.287, 7.834, 7.53], [8.171, 8.088, 7.879], [5.923, 8.937, 12.288], [9.475, 1.37, 5.605], [5.433, 10.312, 6.586], [3.311, 4.191, 9.567], [9.836, 8.909, 9.844], [10.415, 0.992, 10.619], [9.619, 8.668, 8.28], [2.504, 10.096, 6.848], [2.319, 4.42, 5.592], [2.261, 8.677, 6.046], [0.765, 8.012, 5.985], [7.544, 6.705, 10.114], [1.303, 0.606, 6.475], [10.314, 9.224, 5.374], [9.179, 7.712, 12.539], [5.412, 8.695, 6.268], [7.575, 3.194, 5.516], [1.289, 6.366, 10.541], [4.355, 9.378, 12.14], [4.514, 4.983, 10.313], [8.893, 5.589, 10.372], [8.835, 1.392, 10.93], [9.585, 4.118, 9.864], [4.936, 7.294, 7.011], [4.771, 4.858, 11.954], [9.209, 3.918, 12.622], [6.409, 2.52, 7.818], [6.594, 1.3, 8.879], [6.242, 6.45, 7.458], [3.32, 2.661, 10.209], [8.523, 5.543, 8.438], [10.053, 9.937, 11.068], [10.264, 0.127, 6.259], [8.062, 1.405, 9.506], [10.233, 6.453, 10.105], [3.513, 8.492, 13.221], [4.95, 3.196, 12.145], [3.515, 5.356, 12.844], [9.132, 2.937, 5.922], [0.816, 5.0, 5.846], [6.099, 10.469, 8.069], [1.964, 7.596, 9.784], [6.217, 2.586, 6.193], [9.75, 4.507, 8.312], [1.24, 6.74, 12.135], [9.269, 3.171, 7.526], [0.504, 5.069, 7.444], [4.152, 6.164, 6.134], [0.719, 6.55, 5.282], [3.954, 9.055, 10.581], [3.755, 4.588, 6.365], [0.255, 4.065, 12.24], [2.544, 9.824, 8.44], [3.454, 4.271, 7.929], [0.606, 9.34, 12.123], [7.463, 6.754, 8.451], [0.532, 2.425, 14.464], [8.477, 5.209, 11.869], [3.888, 0.28, 6.445], [4.923, 3.544, 5.866], [3.133, 8.572, 9.314], [9.679, 10.195, 7.722], [1.085, 2.219, 16.948], [2.606, 2.802, 20.577], [-0.12, 2.794, 20.772], [4.01, 8.043, 21.067], [2.638, 1.045, 22.528], [7.89, 1.046, 22.528], [10.015, 6.253, 17.968], [6.48, 8.598, 18.282], [-0.126, 6.29, 20.776], [7.884, 4.545, 22.542], [1.685, 4.881, 14.646], [9.292, 4.602, 18.938], [1.238, 4.947, 17.633], [5.026, 6.355, 17.673], [9.257, 4.541, 21.067], [2.634, 4.542, 22.537], [0.199, 1.039, 22.586], [2.442, 9.983, 16.886], [2.597, 6.288, 20.58], [0.854, 7.816, 14.313], [7.847, 6.288, 20.582], [6.816, 6.604, 18.769], [7.856, 2.804, 20.581], [-0.12, 9.789, 20.768], [6.58, 4.514, 18.795], [3.541, 8.2, 18.788], [1.348, 2.793, 22.159], [7.886, 8.041, 22.532], [6.423, 2.363, 17.38], [5.445, 8.048, 22.597], [7.888, 5.538, 15.365], [8.313, 9.784, 18.243], [7.826, 10.531, 16.456], [8.702, 1.125, 18.944], [4.01, 4.545, 21.066], [6.598, 2.796, 22.164], [5.126, 9.793, 20.775], [4.147, 0.593, 12.098], [9.889, 5.669, 16.031], [8.779, 4.113, 14.145], [8.933, 7.849, 18.958], [3.676, 4.486, 18.912], [8.571, 10.412, 11.64], [0.195, 8.042, 22.592], [0.377, 3.845, 15.955], [5.45, 1.045, 22.589], [9.262, 8.039, 21.064], [5.443, 4.545, 22.596], [8.015, 3.017, 18.51], [4.016, 1.046, 21.063], [2.634, 8.041, 22.534], [6.594, 6.294, 22.167], [5.131, 2.797, 20.774], [5.176, 4.078, 17.304], [5.123, 6.296, 20.781], [1.647, 9.596, 18.686], [2.604, 9.792, 20.579], [2.759, 6.224, 18.182], [2.586, 6.774, 14.182], [8.905, 3.055, 16.594], [1.346, 9.789, 22.159], [1.265, 0.943, 19.073], [7.856, 9.792, 20.58], [2.586, 2.393, 18.467], [0.192, 4.54, 22.593], [9.267, 1.041, 21.062], [6.596, 9.793, 22.161], [3.941, 1.133, 18.984], [7.234, 7.092, 14.397], [1.342, 6.289, 22.163], [3.068, 6.912, 16.109], [7.149, 7.39, 12.503], [6.273, 4.466, 15.662], [1.105, 7.446, 18.423], [7.397, 1.867, 15.57], [10.272, 9.709, 17.598], [1.926, 3.329, 13.207], [4.664, 8.536, 17.022], [7.928, 6.342, 17.213], [3.655, 3.019, 16.782], [0.713, 0.347, 15.986], [6.0, 5.797, 12.288]]}, "run_times": ["melt and quench of 2 cells with the learned potential PET-MAD, 64 runs (154 atoms): 1,754 to 5,091 s each on 4 vCPUs (AMD EPYC, Intel Xeon).", "r²SCAN relaxation, 128 runs (154 atoms): 95 to 1,143 s each on 16 vCPUs (AMD EPYC, Intel Xeon).", "HSE06 single point, 4 runs (154 atoms): 344 to 1,081 s each on 16 vCPUs (AMD EPYC, Intel Xeon)."]}